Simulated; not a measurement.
{"formula": "Ag3P2O7", "space_group": "Imma", "property": "magnetic ground state among collinear orders", "method": {"name": "r²SCAN", "program": "dft", "known_error": "On insulators without a U in our tests, it told rightly whether a magnet has a net moment or is an antiferromagnet in 124 of 135, missed measured ordered moments by 0.4 μB on average, and gave an order to 9 of 22 that really have none. Its competing phases and elements may have used one too. Put on one zero, their energies agreed within 0.13 meV per atom in nine of ten, but about one magnetic run in fifty ended in another state."}, "notes": ["The moments are spins alone, and a site's is that within a sphere whose radius is about 0.4 of its atom's shortest bond.", "A label such as Ag1 counts that element's sites, in the structure's order."], "caution": "Some of these results are doubtful; see the notes after them.", "values": {"magnetic_order": "antiferromagnetic", "kind_of_order_is_decided_in_this_method": true, "net_moment_μB_per_formula_unit": 0.0, "site_moments_μB": {"Ag1": [0.39, -0.39], "O3": [0.07, -0.07]}, "list_of_orders": [{"order": "the ground state's order (spins opposed in all of the Ag1–Ag1 pairs at 4.34 Å, none at 5.57 Å and all at 7.58 Å)", "energy_meV_per_magnetic_atom": -31}, {"order": "spins opposed in all of the Ag1–Ag1 pairs at 4.34 Å, all at 5.57 Å and half at 7.58 Å", "energy_meV_per_magnetic_atom": -30}, {"order": "spins opposed in half of the Ag1–Ag1 pairs at 4.34 Å, all at 5.57 Å and half at 7.58 Å", "energy_meV_per_magnetic_atom": -18.6}, {"order": "spins opposed in none of the Ag1–Ag1 pairs at 4.34 Å, none at 5.57 Å and all at 7.58 Å", "energy_meV_per_magnetic_atom": -8.1}, {"order": "parallel spins", "energy_meV_per_magnetic_atom": 0}]}, "structure": {"cell": {"a": 8.686, "b": 14.099, "c": 5.568}, "sites": [["Ag", "4c", 0.25, 0.25, 0.25], ["Ag", "8f", 0.2075, 0, 0], ["P", "8h", 0, 0.1461, 0.6132], ["O", "4e", 0, 0.25, 0.7358], ["O", "8h", 0, 0.0754, 0.8156], ["O", "16j", 0.1473, 0.139, 0.4618]], "relaxed_in": "r²SCAN", "starting_structure": "a calculated one from the Open Quantum Materials Database"}, "ground_state": {"method": "r²SCAN", "program": "dft", "energy_above_hull_meV_per_atom": 0}, "notes_on_the_results": {"notes": ["By their coarse meshes of k-points, the list's energies can be several meV off.", "With no atom moved, an order that alternates from cell to cell lies 4.4 meV per magnetic atom lower than the order that the search found.", "The crystal's relaxation began in space group C2/c with 24 atoms in the primitive cell, and ended within 0.03 Å of the higher symmetry of space group Imma.", "Spins are opposed in all of the Ag1–Ag1 pairs at 4.34 Å and in none at 5.57 Å. The spins form alternating (110) layers, 3.7 Å apart.", "This is the lowest state found from ten collinear starts. The list's distances and energies, per magnetic atom, are from rougher runs with fewer k-points, on the structure relaxed from parallel spins. With the two compared states relaxed and with the full k-points, this state lies 32 meV per magnetic atom below parallel spins. The list leaves out further states, from −4.0 up. The atoms that count as magnetic here are 1/3 of the Ag.", "Without a U, the gap in r²SCAN of a compound with moments on an open d shell can be several times too narrow."]}}